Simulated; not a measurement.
{"formula": "Mn3ZnN", "space_group": "Pm-3m", "property": "shifts of the vibrations at Γ with pressure", "method": {"name": "harmonic modes at Γ, from force constants by displacements in r²SCAN, in cells with 2% less and more volume, with the shape and atoms relaxed, in the same magnetic order", "program": "The DFT code, with our own scripts for the modes and their slopes", "known_error": "In our only test on a metal, Sb, the slope was nearly twice the measured one, while in 14 insulators without moments, half of 62 measured slopes, all under 10 cm⁻¹ per GPa, were met within 0.4."}, "notes": ["A Grüneisen parameter is −d ln ν/d ln V, and a slope is that times the frequency over the bulk modulus, both at zero pressure and 0 K.", "In our tests, two codes' Grüneisen parameters differed by up to 0.15 for lines above 170 cm⁻¹, and mostly by up to 0.4 for those from 90 to 150, and none under 90 was compared. For a line near 90 cm⁻¹ that pressure softens fast, they were −5.9 and −4.4.", "In our tests on 20 non-magnetic metals in r²SCAN, 1.5 times the k-points along each axis changed the highest line's Grüneisen parameter by 3% or less in 18, and by 10 and 14% in the other two.", "The magnetic order lowers the symmetry, and so splits some lines. Their means are given.", "The k-points can move a metal's low modes far: in our tests a denser mesh raised one by half in one metal, and made a large imaginary one real in another.", "The remaining notes are on the crystal's structure and ground state.", "r²SCAN can give a metal moments that are too large, or that the real one lacks, and can choose the wrong order.", "r²SCAN's large moments on Mn made several metals' volumes over 5% too large in our tests."], "caution": "Some of these results are doubtful; see the notes after them.", "structure": {"cell": {"a": 3.942}, "sites": [["Mn", "3c", 0, 0.5, 0.5], ["Zn", "1a", 0, 0, 0], ["N", "1b", 0.5, 0.5, 0.5]], "relaxed_in": "r²SCAN", "starting_structure": "a measured one from the Crystallography Open Database"}, "values": {"highest_mode_slope_cm-1_per_GPa": 7.2, "highest_mode_gruneisen_parameter": 1.53, "least_gruneisen_parameter_of_modes_from_50_cm-1": 0.95, "modes": [{"frequency_cm-1": 166, "symmetry": "T1u", "allowed_in": "infrared", "gruneisen_parameter": 1.8, "slope_cm-1_per_GPa": 2.2, "kinetic_energy_and_motion": "Zn 73%, Mn 25%"}, {"frequency_cm-1": 190, "symmetry": "T2u", "allowed_in": "neither Raman nor infrared", "gruneisen_parameter": 1.34, "slope_cm-1_per_GPa": 1.9, "kinetic_energy_and_motion": "Mn 100%"}, {"frequency_cm-1": 259, "symmetry": "T1u", "allowed_in": "infrared", "gruneisen_parameter": 0.95, "slope_cm-1_per_GPa": 1.9, "kinetic_energy_and_motion": "Mn 89%"}, {"frequency_cm-1": 622, "symmetry": "T1u", "allowed_in": "infrared", "gruneisen_parameter": 1.53, "slope_cm-1_per_GPa": 7.2, "kinetic_energy_and_motion": "N 82%, Mn 18%; stretches Mn–N"}], "bulk_modulus_GPa": 132}, "ground_state": {"method": "r²SCAN", "program": "dft", "energy_above_hull_meV_per_atom": 0, "magnetic_order": "antiferromagnetic"}, "notes_on_the_results": {"notes": ["If it's really a metal, free electrons largely hide the infrared lines.", "A separate calculation of its harmonic spectrum, by frozen waves, found no imaginary mode at its own wavevectors.", "The remaining notes are on the crystal's structure and ground state.", "In its magnetic order, a distortion strains the crystal by up to 1.1% and shifts atoms by up to 0.04 Å, which is averaged out in the structure that is given."]}, "run_times": {"this_property": ["r²SCAN relaxation in a fixed cell, 5 runs (20 atoms, 392 k-points, spin-polarised): from 17 s (1 step) to 37 s (4 steps) on 16 vCPUs (AMD EPYC), summing to 2.4 min.", "r²SCAN finite-difference Γ-point phonons with their ground state, 3 runs (20 atoms, 392 k-points, spin-polarised): 30 to 36 min each on 16 vCPUs (AMD EPYC), summing to 1.7 h.", "Together these used 27 vCPU-hours."]}}